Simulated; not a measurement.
{"property": "hyperfine couplings of a paramagnetic defect, as ESR and ENDOR would see them", "host": "α-quartz SiO₂", "formula": "SiO2", "defect": "Mg on a site of Si next to an interstitial H", "symbol": "Mg_Si–H_i", "charge": 0, "spin_S": "1/2", "method": "Every coupling is calculated by DFT, and not measured, in the plane-wave PAW program VASP 6.6.1 (a patched build), with the tensors as in Szász, Hornos, Marsman and Gali (Phys. Rev. B 88, 075202). Each is under its method's name: the screened hybrid HSE06; DD-PBE0, an unscreened hybrid with a share of 1/ε∞ = 0.417 of exact exchange (with ε∞ from r²SCAN in our DFT code); the meta-GGA r²SCAN; or the GGA PBEsol. With less exact exchange a trapped carrier tends to spread further. The cell has 144 sites, on r²SCAN's lattice from our DFT code, with the Γ point alone, a cutoff of 405 eV and the PAW files H, Mg_pv, O and Si_GW. The starting structure and the spin came from an earlier search over sites, shapes and spins, in r²SCAN and HSE06 in our DFT code. HSE06 relaxed it at that spin, aiming at forces under 0.05 eV/Å. Each method was then made self-consistent at that one structure and spin, from HSE06's orbitals. The contact term includes VASP's perturbative term for the core's polarisation at O, which VASP finds with a GGA's potential in every method. It leaves out the frozen core's polarisation at Mg and Si. The calculation is scalar-relativistic, with no spin–orbit coupling, and so has no g shift and no orbital term. It has no vibrations either. Nuclear spins, moments and abundances are from EasySpin's table, after Stone (IAEA INDC(NDS)-0658 and 0650).", "lab_check": "For nuclei other than transition-metal guests' own, the method passed its check against 73 measured couplings of 45 centres: HSE06's median error in a coupling's size was 7%, with 65 within 30%. DD-PBE0's was 7%, r²SCAN's 10% and PBEsol's 19%. HSE06's median error in 16 measured quadrupole couplings' sizes was 8%, and 58 of 71 centres had the point group of their source's model. Signs weren't checked, and many of the measured values were read from abstracts or from others' tables. Another 8 measured centres have no finished calculation.", "known_error": "In tests in HSE06 on a few centres, the largest coupling of the atom with the most spin changed by up to 7% in a cell twice as large (5 centres, in SiC, AlN, Si₃N₄ and HfO₂), by up to 3% with a higher cutoff and finer grids (9 centres), and by under 1% when relaxed further (10). In the first two of those tests, weaker couplings changed by up to 11% and 6%. All of those were at the Γ point. For five more centres in smaller cells of InGaZnO₄, In₂O₃ and ZnO, three of them at a mean-value point, the higher cutoff and finer grids changed none by over 4%. In narrower gaps the spin reaches further, and the errors are larger: for Se⁺ in Si, in PBEsol, 512 sites on a mesh changed the nearest Si's coupling by about 20%, and a weaker one by over a factor of two. Each PAW file was tested on a few small radicals or free ions, against all-electron X2C in PySCF in the same functional, with the coupling's operator by our own code. Each isotope below has VASP's error in a for the worst test with s-like spin, and for the worst with pure p or d spin, whose a comes from polarisation alone, where there was such a test. Those errors are percentages of the all-electron HSE06 value, and a positive one lies on the side away from zero. With p or d spin, much of r²SCAN's and PBEsol's difference from HSE06 in a is this error in the core's treatment, so b and the atoms' spins compare the functionals more fairly. The field gradients weren't tested in that way. Quadrupole couplings of B, Zn, Ga, Ge and In may be somewhat off. Searching 61 defects again, with three times the random moves, found a lower state at 7 of their 183 stable charges (4%).", "definitions": "Couplings are for H = S·A·I, with the state's whole spin S, and include the sign of the isotope's magnetic moment. The isotropic part a is the contact term. The axial part b is half of the dipolar principal value of largest size, so an axial tensor has a + 2b along its axis and a − b across it. At g = 2, 28.0 MHz splits a line by 1 mT. Vzz is the electric field gradient's principal value of largest size, and η is |Vxx − Vyy|/|Vzz|. In the methods other than HSE06, b and Vzz are from the principal values whose axes lie nearest to HSE06's. An atom's spin is the net spin, in electrons, of all the space that is nearer to it than to any other atom, so a vacancy's is shared among its neighbours. The parts by angular momentum are those within its PAW sphere, which misses much of a diffuse orbital and can take in some of a neighbour's. Places are in Å from the defect's middle. They and the axes are in the Cartesian frame of the primitive cell below. A small v is a vacancy.", "structure_in_HSE06": {"in_words": "One Mg lies 0.32 Å from a 4-fold site of Si, with 4 O at 1.80 to 1.99 Å. One H lies between the sites, with 1 O at 0.97 Å. Those two atoms are 2.50 Å apart.", "atoms_as_element_x_y_z_spin": ["Mg -1.14 0.05 0.50 -0.01", "H 1.14 -0.05 -0.50 0.00", "O 0.36 0.46 -0.74 0.00", "O -2.06 1.50 1.07 0.00", "O -1.96 -1.55 -0.02 0.46", "O -0.04 -0.96 1.64 0.48", "O 2.97 -1.14 -0.19 0.00", "Si 0.67 1.97 -1.33 0.00"]}, "spin_on_all_atoms_by_element": {"HSE06": {"H": 0.0, "Mg": -0.01, "O": 1.01, "Si": 0.0}, "DD-PBE0": {"H": 0.0, "Mg": -0.01, "O": 1.02, "Si": 0.0}, "r²SCAN": {"H": 0.0, "Mg": -0.01, "O": 1.01, "Si": 0.0}, "PBEsol": {"H": 0.0, "Mg": -0.01, "O": 1.0, "Si": 0.0}}, "isotopes": {"²⁵Mg": {"I": "5/2", "γ/2π_MHz/T": -2.608, "Q_barn": 0.199, "natural_abundance_percent": 10.0, "tests_on_radicals": {"with s-like spin": {"all_electron_a_in_HSE06_MHz": -177, "VASP's_error_percent": {"HSE06": 0, "r²SCAN": -6, "PBEsol": 0}}, "VASP's_error_in_b_in_HSE06_percent": 1}}, "¹H": {"I": "1/2", "γ/2π_MHz/T": 42.577, "natural_abundance_percent": 99.9885, "tests_on_radicals": {"with s-like spin": {"all_electron_a_in_HSE06_MHz": 1440, "VASP's_error_percent": {"HSE06": 0, "r²SCAN": 1, "PBEsol": 0}}}}, "¹⁷O": {"I": "5/2", "γ/2π_MHz/T": -5.774, "Q_barn": -0.0256, "natural_abundance_percent": 0.038, "tests_on_radicals": {"with s-like spin": {"all_electron_a_in_HSE06_MHz": -275, "VASP's_error_percent": {"HSE06": 3, "r²SCAN": 15, "PBEsol": 6}}, "with pure p spin": {"all_electron_a_in_HSE06_MHz": -58.8, "VASP's_error_percent": {"HSE06": 5, "r²SCAN": 69, "PBEsol": 19}}, "VASP's_error_in_b_in_HSE06_percent": 2}}, "²⁹Si": {"I": "1/2", "γ/2π_MHz/T": -8.465, "natural_abundance_percent": 4.6832, "tests_on_radicals": {"with s-like spin": {"all_electron_a_in_HSE06_MHz": -416, "VASP's_error_percent": {"HSE06": 1, "r²SCAN": -5, "PBEsol": 2}}, "with pure p spin": {"all_electron_a_in_HSE06_MHz": -145, "VASP's_error_percent": {"HSE06": 3, "r²SCAN": -15, "PBEsol": 8}}, "VASP's_error_in_b_in_HSE06_percent": -1}}}, "about_the_shells": "No symmetry was imposed on the runs. The approximate point group has those of the crystal's operations that keep the nearby atoms within 0.07 Å (0.2 Å in a flexible network, if its bonds match), and the main spins and their couplings within 15%, in HSE06 or on a mesh if one was run. Spins and tensors are averaged over it, since the supercell and its k-point often have less symmetry than the defect. Where they split like nuclei by more than that, the group found is too low. A shell is the nuclei of one element that lie about as far from the defect's middle and whose principal values match within about 5% of the largest, by symmetry or by chance. Its values are their mean, and its place, neighbours and axis are those of one of them. Only the defect's own atoms, those with the most spin and the most strongly coupled are given, and none that lies nearly as close to the defect's image in the next cell. The values are for one frozen structure, whose spin can be gathered on fewer atoms than ESR finds. A real centre that hops or tunnels between like distortions shows their average, and one on another of the host's sites may differ.", "approximate_point_group": "C1", "shells": [{"nucleus": "²⁵Mg", "count": 1, "role": "the defect's own", "place_Å": "-1.14 0.05 0.50", "from_the_nearest_atom_with_the_most_spin_Å": 1.89, "neighbours": "4 O at 1.80 to 1.99 Å", "spin_on_each_atom": {"HSE06": -0.009, "DD-PBE0": -0.012, "r²SCAN": -0.008, "PBEsol": -0.005}, "spin_in_its_sphere_in_HSE06": {"s": -0.002, "p": -0.003, "d": -0.001}, "isotropic_a_MHz": {"HSE06": 4.78, "DD-PBE0": 5.84, "r²SCAN": 4.12, "PBEsol": 3.44}, "axial_b_MHz": {"HSE06": 0.14, "DD-PBE0": 0.12, "r²SCAN": 0.13, "PBEsol": 0.17}, "principal_values_in_HSE06_MHz": [5.06, 4.69, 4.57], "axis_of_b_in_HSE06": "-0.69 0.23 0.69", "quadrupole_coupling_eQVzz/h_MHz": {"HSE06": -20.5, "DD-PBE0": -20.7, "r²SCAN": -20.4, "PBEsol": -19.2}, "η_in_HSE06": 0.38}, {"nucleus": "¹H", "count": 1, "role": "the defect's own", "place_Å": "1.14 -0.05 -0.50", "from_the_nearest_atom_with_the_most_spin_Å": 2.61, "neighbours": "1 O at 0.97 Å", "spin_on_each_atom": {"HSE06": -0.001, "DD-PBE0": -0.002, "r²SCAN": -0.001, "PBEsol": -0.001}, "isotropic_a_MHz": {"HSE06": 0.06, "DD-PBE0": 0.08, "r²SCAN": 0.07, "PBEsol": 0.09}, "axial_b_MHz": {"HSE06": 2.19, "DD-PBE0": 2.3, "r²SCAN": 2.07, "PBEsol": 1.86}, "principal_values_in_HSE06_MHz": [4.43, -2.79, -1.46], "axis_of_b_in_HSE06": "-0.59 -0.40 0.70"}, {"nucleus": "¹⁷O", "count": 1, "place_Å": "-1.96 -1.55 -0.02", "from_the_nearest_atom_with_the_most_spin_Å": 2.61, "neighbours": "1 Si at 1.62 Å and 1 Mg at 1.87 Å", "spin_on_each_atom": {"HSE06": 0.463, "DD-PBE0": 0.465, "r²SCAN": 0.439, "PBEsol": 0.4}, "spin_in_its_sphere_in_HSE06": {"s": 0.008, "p": 0.385}, "isotropic_a_MHz": {"HSE06": -39.1, "DD-PBE0": -51.8, "r²SCAN": -56.9, "PBEsol": -19.2}, "core's_part_of_a_in_HSE06_MHz": 61.1, "axial_b_MHz": {"HSE06": -73.0, "DD-PBE0": -74.8, "r²SCAN": -68.5, "PBEsol": -60.1}, "principal_values_in_HSE06_MHz": [-185, 34.4, 33.3], "axis_of_b_in_HSE06": "0.81 -0.29 0.51", "quadrupole_coupling_eQVzz/h_MHz": {"HSE06": -7.32, "DD-PBE0": -7.59, "r²SCAN": -6.68, "PBEsol": -5.64}, "η_in_HSE06": 0.72}, {"nucleus": "¹⁷O", "count": 1, "role": "the one with the most spin in HSE06", "place_Å": "-0.04 -0.96 1.64", "neighbours": "1 Si at 1.61 Å and 1 Mg at 1.89 Å", "spin_on_each_atom": {"HSE06": 0.484, "DD-PBE0": 0.518, "r²SCAN": 0.455, "PBEsol": 0.409}, "spin_in_its_sphere_in_HSE06": {"s": 0.007, "p": 0.401}, "isotropic_a_MHz": {"HSE06": -30.7, "DD-PBE0": -43.1, "r²SCAN": -51.2, "PBEsol": -13.8}, "core's_part_of_a_in_HSE06_MHz": 63.8, "axial_b_MHz": {"HSE06": -76.0, "DD-PBE0": -82.5, "r²SCAN": -70.8, "PBEsol": -61.2}, "principal_values_in_HSE06_MHz": [-183, 46.0, 44.6], "axis_of_b_in_HSE06": "0.57 0.57 0.58", "quadrupole_coupling_eQVzz/h_MHz": {"HSE06": -7.68, "DD-PBE0": -8.55, "r²SCAN": -6.92, "PBEsol": -5.74}, "η_in_HSE06": 0.83}, {"nucleus": "²⁹Si", "count": 1, "place_Å": "0.51 -2.28 2.38", "from_the_nearest_atom_with_the_most_spin_Å": 1.61, "neighbours": "4 O at 1.61 Å", "spin_on_each_atom": {"HSE06": -0.001, "DD-PBE0": -0.002, "r²SCAN": -0.002, "PBEsol": 0.001}, "spin_in_its_sphere_in_HSE06": {"s": -0.002, "p": -0.004, "d": 0.003}, "isotropic_a_MHz": {"HSE06": 20.4, "DD-PBE0": 23.2, "r²SCAN": 20.9, "PBEsol": 17.0}, "axial_b_MHz": {"HSE06": 0.61, "DD-PBE0": 0.52, "r²SCAN": 0.57, "PBEsol": 0.72}, "principal_values_in_HSE06_MHz": [21.6, 20.3, 19.2]}, {"nucleus": "²⁹Si", "count": 1, "place_Å": "-1.91 -2.60 -1.24", "from_the_nearest_atom_with_the_most_spin_Å": 3.81, "neighbours": "4 O at 1.61 to 1.62 Å", "spin_on_each_atom": {"HSE06": -0.001, "DD-PBE0": -0.002, "r²SCAN": -0.003, "PBEsol": 0.0}, "spin_in_its_sphere_in_HSE06": {"s": -0.002, "p": -0.004, "d": 0.002}, "isotropic_a_MHz": {"HSE06": 19.1, "DD-PBE0": 20.5, "r²SCAN": 20.4, "PBEsol": 17.0}, "axial_b_MHz": {"HSE06": -1.09, "DD-PBE0": -1.11, "r²SCAN": -0.91, "PBEsol": -0.88}, "principal_values_in_HSE06_MHz": [20.2, 20.1, 16.9], "axis_of_b_in_HSE06": "-0.33 0.70 0.64"}, {"nucleus": "¹⁷O", "count": 1, "place_Å": "-2.89 -2.03 -2.39", "from_the_nearest_atom_with_the_most_spin_Å": 5.06, "neighbours": "2 Si at 1.61 to 1.62 Å", "spin_on_each_atom": {"HSE06": 0.032, "DD-PBE0": 0.022, "r²SCAN": 0.045, "PBEsol": 0.052}, "spin_in_its_sphere_in_HSE06": {"s": 0.001, "p": 0.029}, "isotropic_a_MHz": {"HSE06": -5.99, "DD-PBE0": -6.01, "r²SCAN": -8.58, "PBEsol": -4.76}, "core's_part_of_a_in_HSE06_MHz": 4.81, "axial_b_MHz": {"HSE06": -5.99, "DD-PBE0": -4.49, "r²SCAN": -8.11, "PBEsol": -8.76}, "principal_values_in_HSE06_MHz": [-18.0, 0.04, -0.04], "axis_of_b_in_HSE06": "-0.07 0.51 0.86", "quadrupole_coupling_eQVzz/h_MHz": {"HSE06": -5.22, "DD-PBE0": -5.39, "r²SCAN": -4.84, "PBEsol": -4.74}, "η_in_HSE06": 0.06}, {"nucleus": "¹⁷O", "count": 1, "place_Å": "1.98 -1.97 2.97", "from_the_nearest_atom_with_the_most_spin_Å": 2.62, "neighbours": "2 Si at 1.61 Å", "spin_on_each_atom": {"HSE06": 0.013, "DD-PBE0": 0.01, "r²SCAN": 0.018, "PBEsol": 0.022}, "spin_in_its_sphere_in_HSE06": {"s": 0.001, "p": 0.012}, "isotropic_a_MHz": {"HSE06": -6.22, "DD-PBE0": -5.87, "r²SCAN": -7.71, "PBEsol": -6.44}, "core's_part_of_a_in_HSE06_MHz": 1.84, "axial_b_MHz": {"HSE06": -2.49, "DD-PBE0": -2.06, "r²SCAN": -3.29, "PBEsol": -3.61}, "principal_values_in_HSE06_MHz": [-11.2, -3.84, -3.6], "axis_of_b_in_HSE06": "-0.49 0.84 -0.23", "quadrupole_coupling_eQVzz/h_MHz": {"HSE06": -5.28, "DD-PBE0": -5.41, "r²SCAN": -4.96, "PBEsol": -4.89}, "η_in_HSE06": 0.23}], "agreement_between_methods": {"about": "Each is against HSE06. The overlap is 1 − Σ|s − s′|/Σ(|s| + |s′|) over all atoms, and is 1 where their spins are the same. The counts and the mean are over the shells above that have a principal value of 5 MHz or more in HSE06, and the mean is of the changes' sizes, in the principal value whose axis lies nearest to that of HSE06's largest.", "DD-PBE0": {"overlap_of_the_atoms'_spins": 0.97, "shells_with_the_same_sign_of_a": "7 of 7", "same_strongest_shell": false, "mean_change_in_the_largest_principal_value_percent": 13}, "r²SCAN": {"overlap_of_the_atoms'_spins": 0.95, "shells_with_the_same_sign_of_a": "7 of 7", "same_strongest_shell": true, "mean_change_in_the_largest_principal_value_percent": 14}, "PBEsol": {"overlap_of_the_atoms'_spins": 0.86, "shells_with_the_same_sign_of_a": "7 of 7", "same_strongest_shell": true, "mean_change_in_the_largest_principal_value_percent": 21}}, "host_crystal": {"space_group": "P3_221", "primitive_cell_Å": ["4.9192 0.0000 0.0000", "-2.4596 4.2602 0.0000", "0.0000 0.0000 5.4160"], "supercell_matrix": [[-2, 1, 0], [-2, -3, 0], [2, 1, 2]], "nearest_image_Å": 13}, "run_times": ["a rough start in PBEsol or PBEsol+U, an HSE06 relaxation, and the couplings in HSE06 and then in the three other methods, in VASP (145 atoms): 6,625 s on 16 vCPUs (AMD EPYC)."]}